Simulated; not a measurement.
{"material": "HfO2 with Al on 12.5% of the cation sites and compensating vacancies on 3.12% of the O sites, with the dopants in quasi-random arrangement 2, stress-free", "series": ["HfO2 with 4 Al on cation sites and 2 anion vacancies, in a cell of 32 formula units, stress-free: the dopants' arrangement changes", "HfO2 with 2n Al on cation sites and n anion vacancies, in a cell of 32 formula units, with the dopants in quasi-random arrangement 2, stress-free: the number n changes", "HfO2 with 4 X on cation sites and 2 anion vacancies, in a cell of 32 formula units, with the dopants in quasi-random arrangement 2, stress-free: the element X changes"], "method": "Plane-wave PAW DFT in our DFT code, with static nuclei, in a neutral periodic cell of 32 formula units, Hf28Al4O62. Structures were searched with the learned potential PET-MAD, which also proposed the steps, and relaxed on r²SCAN+rVV10's forces at the k-point (¼, ¼, ¼). Values in r²SCAN, PBEsol and LDA are each relaxed again in that functional, on its own lattice, and HSE06's are single points on the r²SCAN+rVV10 structures. Energies, gaps and charges are taken on four k-points that include Γ, after a search for lower electronic states, which also tries spin in the main method, and in the others if the gap is narrow. A gap is between the last filled and the first empty level there, a defect's included. The smooth cutoff is centred at 570 eV, or 510 eV in HSE06. The cell's edges are free and its angles held, but for the monoclinic phase's own. The polar phase's long axis is a, its polar and spacer layers alternate along b, and its polar axis is c. Space groups are those of the pure oxides. Each phase was tested for a plateau by relaxing its atoms further, towards 0.001 eV/Å, and then its cell if they moved, and any fall of over 0.5 meV per formula unit was kept. The cations are in one fixed quasi-random arrangement. Coordinations are Hoppe's effective ones, with their weighted bond lengths. PET-MAD tried each compensating vacancy or guest anion on each site in turn, separately in each stress-free phase. With several such vacancies that reaches only a few of their arrangements, so a phase's lowest one may lie several to tens of meV per formula unit under the one that is given. The search for the tetragonal phase leans against forms in which Hf and Zr lose their eighth bond, and of two searches for a sevenfold phase, one that keeps it whole is preferred to one that half collapses. Two cells' levels are lined up by the mean electrostatic potential at their O atoms. There is no vibrational, surface or interface energy.", "known_errors": ["The checks against measurements give mean differences, for r²SCAN+rVV10 unless another method is named. Our marks were set beforehand. A value's is in brackets, and changes between compositions or stresses have to be within 50% of their size, with 80% going the right way.", "The polar phase's lattice constants, against measured ones of HfO2 with Ce, Y or Zr and of ZrO2: 0.6% off on 16 values (mark 1%). This met our marks.", "The HSE06 gap, against a film of Hf0.5Zr0.5O2: 6% too high on 1 value (mark 10%). This met our marks.", "The tetragonal phase's energy over the monoclinic's at 0 K, against the heats of that change in hot HfO2 and ZrO2: 28% too high on 2 values (mark 30%); the change is 98% off. This missed our marks.", "Whether the dopants with which one lab found a high remanent polarisation (Y, La, Sr, Ba, Nd, Sm and Er) favour polar over monoclinic HfO2, at 6.25%, more than those with a low one (Al, Ga, In, Mg, Co and Ni): 42 of 42 pairs go the right way. This met our marks. The order within either group wasn't tested.", "Which way HfO2's phases move with more Y, Sr, Ba, Mg or Ce, against experiment: 5 of 6 go the right way. This met our marks. The wrong one is Mg's.", "Other dopants weren't checked, nor the effects of vacancies or strain.", "VASP's r²SCAN+rVV10 differs by 6% on 23 energies (of 36 meV per formula unit on average).", "In undoped crystals, on 33 energies (of 47 meV per formula unit on average), the differences from the RPA are 6% for r²SCAN+rVV10, 33% for r²SCAN, 13% for PBEsol, 35% for LDA and 50% for HSE06.", "A doped cell's stress-free phases are searched twice, the second time harder. So a lower form may remain.", "Another quasi-random arrangement of the dopants changed 84 energies between phases by 24% on average, and 28 meV per formula unit at most."], "doubts": ["Some of these results are doubtful; see the notes after them."], "energy_over_the_polar_phase_meV_per_formula_unit": {"monoclinic (P2₁/c)": {"r²SCAN+rVV10": -41.0, "r²SCAN": -52.9, "PBEsol": -54.9, "LDA": -47.3, "HSE06": -59.5, "methods_agree_on_the_sign": "yes"}, "antipolar orthorhombic (Pbca)": {"r²SCAN+rVV10": 7.4, "r²SCAN": 15.5, "PBEsol": 7.8, "LDA": 3.9, "HSE06": 22.6, "methods_agree_on_the_sign": "yes"}, "tetragonal (P4₂/nmc)": {"r²SCAN+rVV10": -24.7, "r²SCAN": -27.3, "PBEsol": -25.3, "LDA": -26.6, "HSE06": -31.5, "methods_agree_on_the_sign": "yes"}, "non-polar orthorhombic (Pbcn)": {"r²SCAN+rVV10": 44.8, "r²SCAN": 13.2, "PBEsol": 41.8, "HSE06": -0.9, "methods_agree_on_the_sign": "too close to tell among these, but there is no value in LDA"}}, "lowest_of_these": {"r²SCAN+rVV10": "monoclinic", "r²SCAN": "monoclinic", "PBEsol": "monoclinic", "LDA": "monoclinic", "HSE06": "monoclinic"}, "changes": {"from": "HfO2 with Al on 12.5% of the cation sites and compensating vacancies on 3.12% of the O sites, stress-free", "the polar phase's own energy, in meV per formula unit": {"r²SCAN+rVV10": -28.2, "r²SCAN": -25.0, "PBEsol": -25.5, "LDA": -29.1, "HSE06": -25.7, "methods_agree_on_the_sign": "yes"}, "the monoclinic (P2₁/c) phase's energy over the polar phase's, in meV per formula unit": {"r²SCAN+rVV10": 11.9, "r²SCAN": 6.1, "PBEsol": 9.3, "LDA": 12.5, "HSE06": 1.7, "methods_agree_on_the_sign": "too close to tell", "note": "In the other case a lower cell wasn't counted."}, "the antipolar orthorhombic (Pbca) phase's energy over the polar phase's, in meV per formula unit": {"r²SCAN+rVV10": 11.1, "r²SCAN": 8.3, "PBEsol": 10.5, "LDA": 12.8, "HSE06": 9.7, "methods_agree_on_the_sign": "yes", "note": "In the other case a lower cell wasn't counted."}, "the tetragonal (P4₂/nmc) phase's energy over the polar phase's, in meV per formula unit": {"r²SCAN+rVV10": 22.7, "r²SCAN": 20.4, "PBEsol": 20.4, "LDA": 24.9, "HSE06": 21.1, "methods_agree_on_the_sign": "yes", "note": "In the other case the tetragonal cell has lost many of its eighth bonds, and a lower cell wasn't counted."}, "the non-polar orthorhombic (Pbcn) phase's energy over the polar phase's, in meV per formula unit": {"r²SCAN+rVV10": 27.8, "r²SCAN": 28.4, "PBEsol": 24.8, "HSE06": 33.3, "methods_agree_on_the_sign": "yes among these, but there is no value in LDA", "note": "In the other case a lower cell wasn't counted. Its record lists a further doubt on this."}, "the polar phase's gap, in eV": {"r²SCAN+rVV10": 0.06, "r²SCAN": 0.07, "PBEsol": 0.06, "LDA": 0.06, "HSE06": 0.07, "methods_agree_on_the_sign": "yes", "note": "In the other case a lower cell wasn't counted."}, "the polar phase's last filled and first empty levels, in eV": {"HSE06": [0.22, 0.3]}}, "phases": {"polar orthorhombic (Pca2₁)": {"search": "PET-MAD relaxed 267 starts, of which 175 kept this phase, and r²SCAN+rVV10 refined 14.", "r²SCAN+rVV10": {"a_b_c_A": [5.205, 4.984, 5.029], "volume_per_cation_site_A3": 32.61, "by_element": {"Al": {"coordination": 4.6, "bond_A": 1.862, "bader_charge_e": 2.59}, "Hf": {"coordination": 6.5, "bond_A": 2.119, "bader_charge_e": 2.73}, "O": {"coordination": 3.1, "bond_A": 2.079, "bader_charge_e": -1.4}}, "mean_anion_shifts_from_fluorite_A": {"tetragonal_along_a": 0.362, "polar_along_c": 0.217, "antipolar_along_c": 0.275}, "rms_shift_from_the_pure_phase_A": 0.24}, "r²SCAN": {"a_b_c_A": [5.227, 4.996, 5.046]}, "PBEsol": {"a_b_c_A": [5.202, 4.986, 5.028]}, "LDA": {"a_b_c_A": [5.148, 4.946, 4.981]}, "gap_eV": {"r²SCAN+rVV10": 4.41, "r²SCAN": 4.5, "PBEsol": 3.93, "LDA": 3.87, "HSE06": 5.58}, "lowest_sites_found": [{"what": "anion vacancy", "bonded_sites": ["Al", "Al", "Hf", "Hf"], "nearest_dopant_A": 2.1, "nearest_vacancy_A": 2.5}, {"what": "anion vacancy", "bonded_sites": ["Al", "Al", "Hf"], "nearest_dopant_A": 2.1, "nearest_vacancy_A": 2.5}]}, "monoclinic (P2₁/c)": {"search": "PET-MAD relaxed 171 starts, of which 171 kept this phase, and r²SCAN+rVV10 refined 13.", "r²SCAN+rVV10": {"a_b_c_A": [5.218, 5.069, 5.118], "angles_deg": [90.0, 90.0, 98.7], "volume_per_cation_site_A3": 33.46, "by_element": {"Al": {"coordination": 5.1, "bond_A": 1.9, "bader_charge_e": 2.59}, "Hf": {"coordination": 6.6, "bond_A": 2.117, "bader_charge_e": 2.72}, "O": {"coordination": 3.3, "bond_A": 2.085, "bader_charge_e": -1.39}}}, "r²SCAN": {"a_b_c_A": [5.246, 5.09, 5.121], "angles_deg": [90.0, 90.0, 98.9]}, "PBEsol": {"a_b_c_A": [5.225, 5.073, 5.119], "angles_deg": [90.0, 90.0, 99.0]}, "LDA": {"a_b_c_A": [5.171, 5.026, 5.081], "angles_deg": [90.0, 90.0, 98.9]}, "gap_eV": {"r²SCAN+rVV10": 4.55, "r²SCAN": 4.57, "PBEsol": 3.98, "LDA": 3.96, "HSE06": 5.7}, "last_filled_and_first_empty_levels'_shifts_from_the_polar_phase_eV": {"HSE06": [-0.13, -0.01]}, "lowest_sites_found": [{"what": "anion vacancy", "bonded_sites": ["Al", "Al", "Hf"], "nearest_dopant_A": 2.1, "nearest_vacancy_A": 2.5}, {"what": "anion vacancy", "bonded_sites": ["Al", "Al", "Hf"], "nearest_dopant_A": 2.1, "nearest_vacancy_A": 2.5}]}, "antipolar orthorhombic (Pbca)": {"search": "PET-MAD relaxed 179 starts, of which 168 kept this phase, and r²SCAN+rVV10 refined 16.", "r²SCAN+rVV10": {"a_b_c_A": [5.179, 4.959, 4.996], "volume_per_cation_site_A3": 32.07, "by_element": {"Al": {"coordination": 5.0, "bond_A": 1.911, "bader_charge_e": 2.59}, "Hf": {"coordination": 6.6, "bond_A": 2.122, "bader_charge_e": 2.72}, "O": {"coordination": 3.3, "bond_A": 2.091, "bader_charge_e": -1.4}}}, "r²SCAN": {"a_b_c_A": [5.195, 4.974, 5.013]}, "PBEsol": {"a_b_c_A": [5.179, 4.96, 4.996]}, "LDA": {"a_b_c_A": [5.13, 4.917, 4.949]}, "gap_eV": {"r²SCAN+rVV10": 4.39, "r²SCAN": 4.45, "PBEsol": 3.89, "LDA": 3.84, "HSE06": 5.54}, "last_filled_and_first_empty_levels'_shifts_from_the_polar_phase_eV": {"HSE06": [-0.21, -0.26]}, "lowest_sites_found": [{"what": "anion vacancy", "bonded_sites": ["Al", "Al", "Hf", "Hf"], "nearest_dopant_A": 2.1, "nearest_vacancy_A": 3.6}, {"what": "anion vacancy", "bonded_sites": ["Al", "Al", "Hf", "Hf"], "nearest_dopant_A": 2.1, "nearest_vacancy_A": 3.6}]}, "tetragonal (P4₂/nmc)": {"search": "PET-MAD relaxed 195 starts, of which 188 kept this phase, and r²SCAN+rVV10 refined 10.", "r²SCAN+rVV10": {"a_b_c_A": [5.168, 5.026, 5.049], "volume_per_cation_site_A3": 32.79, "by_element": {"Al": {"coordination": 4.4, "bond_A": 1.826, "bader_charge_e": 2.58}, "Hf": {"coordination": 6.5, "bond_A": 2.121, "bader_charge_e": 2.73}, "O": {"coordination": 3.0, "bond_A": 2.073, "bader_charge_e": -1.4}}, "rms_shift_from_the_pure_phase_A": 0.39, "share_of_Hf_and_Zr_with_eight_bonds_of_those_that_vacancies_allow": 0.43}, "r²SCAN": {"a_b_c_A": [5.189, 5.038, 5.061]}, "PBEsol": {"a_b_c_A": [5.163, 5.027, 5.05]}, "LDA": {"a_b_c_A": [5.106, 4.986, 5.008]}, "gap_eV": {"r²SCAN+rVV10": 4.94, "r²SCAN": 4.96, "PBEsol": 4.39, "LDA": 4.35, "HSE06": 6.12}, "last_filled_and_first_empty_levels'_shifts_from_the_polar_phase_eV": {"HSE06": [-0.29, 0.24]}, "lowest_sites_found": [{"what": "anion vacancy", "bonded_sites": ["Al", "Hf", "Hf", "Hf"], "nearest_dopant_A": 2.1, "nearest_vacancy_A": 5.3}, {"what": "anion vacancy", "bonded_sites": ["Al", "Al", "Hf", "Hf"], "nearest_dopant_A": 2.1, "nearest_vacancy_A": 5.3}]}, "non-polar orthorhombic (Pbcn)": {"search": "PET-MAD relaxed 171 starts, of which 160 kept this phase, and r²SCAN+rVV10 refined 10.", "r²SCAN+rVV10": {"a_b_c_A": [5.54, 4.913, 5.121], "volume_per_cation_site_A3": 34.85, "by_element": {"Al": {"coordination": 4.9, "bond_A": 1.873, "bader_charge_e": 2.59}, "Hf": {"coordination": 5.7, "bond_A": 2.077, "bader_charge_e": 2.73}, "O": {"coordination": 2.9, "bond_A": 2.048, "bader_charge_e": -1.4}}}, "r²SCAN": {"a_b_c_A": [5.613, 4.894, 5.156]}, "PBEsol": {"a_b_c_A": [5.558, 4.911, 5.124]}, "gap_eV": {"r²SCAN+rVV10": 4.45, "r²SCAN": 4.51, "PBEsol": 4.06, "HSE06": 5.68}, "last_filled_and_first_empty_levels'_shifts_from_the_polar_phase_eV": {"HSE06": [-0.41, -0.32]}, "lowest_sites_found": [{"what": "anion vacancy", "bonded_sites": ["Al", "Hf", "Hf"], "nearest_dopant_A": 2.0, "nearest_vacancy_A": 6.8}, {"what": "anion vacancy", "bonded_sites": ["Al", "Al", "Hf"], "nearest_dopant_A": 2.0, "nearest_vacancy_A": 6.8}]}}, "r²SCAN+rVV10_structure_of_the_polar_phase": {"cell_A": [[10.409, 0.0, 0.0], [0.0, 9.967, 0.0], [0.0, 0.0, 10.058]], "fractional_positions": {"Al": "0.9977 0.9855 0.0479; 0.9699 0.2465 0.2557; 0.2434 0.0203 0.7072; 0.2483 0.4987 0.2709", "Hf": "0.0187 0.0176 0.4902; 0.9723 0.2479 0.7368; 0.0243 0.4921 0.0091; 0.0137 0.5101 0.4992; 0.9867 0.7320 0.2602; 0.9924 0.7576 0.7565; 0.2326 0.0075 0.2346; 0.2498 0.2526 0.0167; 0.2633 0.2456 0.4823; 0.2337 0.5125 0.7426; 0.2753 0.7146 0.0174; 0.2657 0.7485 0.4975; 0.5151 0.0019 0.0020; 0.5148 0.0114 0.4938; 0.4850 0.2444 0.2426; 0.4671 0.2423 0.7482; 0.5239 0.5020 0.9923; 0.5136 0.5065 0.5033; 0.4918 0.7369 0.2523; 0.4778 0.7498 0.7490; 0.7382 0.0100 0.2463; 0.7300 0.0147 0.7468; 0.7735 0.2394 0.0004; 0.7641 0.2407 0.4903; 0.7394 0.5041 0.2508; 0.7377 0.5161 0.7502; 0.7737 0.7441 0.0008; 0.7664 0.7460 0.5058", "O": "0.1431 0.0822 0.0521; 0.1088 0.1483 0.3417; 0.1334 0.1541 0.6178; 0.0738 0.3367 0.1360; 0.1798 0.4144 0.4140; 0.0676 0.4133 0.6701; 0.1779 0.4000 0.9047; 0.1569 0.5963 0.1456; 0.1153 0.6532 0.3877; 0.1348 0.6553 0.6336; 0.1227 0.6545 0.8926; 0.0738 0.8879 0.1769; 0.1856 0.9209 0.4262; 0.0821 0.9275 0.6919; 0.3822 0.1126 0.1137; 0.3654 0.1047 0.3615; 0.3788 0.1084 0.6111; 0.3053 0.1230 0.8459; 0.3186 0.3530 0.1871; 0.4363 0.3380 0.4241; 0.3188 0.3548 0.6558; 0.4272 0.3346 0.9319; 0.4058 0.6091 0.1177; 0.3626 0.6011 0.3665; 0.3835 0.6175 0.6211; 0.3699 0.5984 0.8728; 0.3201 0.8371 0.1783; 0.4351 0.8391 0.4260; 0.3183 0.8573 0.6737; 0.4104 0.8478 0.9259; 0.6365 0.1423 0.1189; 0.6169 0.1457 0.3677; 0.6300 0.1503 0.6198; 0.5961 0.1353 0.8692; 0.5750 0.4079 0.1736; 0.6808 0.4106 0.4284; 0.5646 0.4125 0.6858; 0.6887 0.4062 0.9248; 0.6484 0.6423 0.1258; 0.6167 0.6429 0.3783; 0.6342 0.6465 0.6267; 0.6173 0.6493 0.8753; 0.5692 0.9079 0.1761; 0.6858 0.9132 0.4270; 0.5685 0.9103 0.6727; 0.6823 0.9081 0.9283; 0.8912 0.1010 0.1229; 0.8693 0.1121 0.3660; 0.8798 0.1065 0.6149; 0.8605 0.1171 0.8631; 0.8253 0.3360 0.1778; 0.9338 0.3458 0.4134; 0.8199 0.3478 0.6639; 0.9314 0.3448 0.9106; 0.8977 0.5983 0.1307; 0.8629 0.6089 0.3799; 0.8871 0.6133 0.6285; 0.8713 0.6135 0.8778; 0.8234 0.8399 0.1807; 0.9349 0.8453 0.4332; 0.8222 0.8464 0.6852; 0.9471 0.8568 0.9386"}}, "notes_on_the_results": {"doubts": ["The cell that is listed as tetragonal is so only on average. It has distorted with the cell's own period, and only 43% of the Hf and Zr that could have eight bonds keep them. An undistorted tetragonal phase would lie higher.", "In LDA, the Pbcn phase relaxed to a structure nearer to the polar phase. It ended 0.33 Å rms from the pure polar phase, with 7 atoms over 0.7 Å from its sites, and 37% of the way to the tetragonal phase."]}, "run_times": ["one phase's search with PET-MAD, and its r²SCAN+rVV10 relaxations in our DFT code, 5 runs (94 atoms): 1,552 to 1,953 s each on 4 vCPUs (AMD EPYC).", "one phase's search with PET-MAD, and its r²SCAN+rVV10 relaxations in our DFT code, 5 runs (94 atoms): 1,666 to 4,087 s each on 8 vCPUs (AMD EPYC, Intel Xeon).", "tighter r²SCAN+rVV10 relaxations of the phases in our DFT code, 5 runs (94 atoms): 71 to 319 s each on 8 vCPUs (AMD EPYC, Intel Xeon).", "r²SCAN+rVV10 single points in our DFT code, with a search for lower electronic states and Bader charges (94 atoms): 3,941 s on 8 vCPUs (Intel Xeon).", "the phases, bands and saddle relaxed again in r²SCAN, in our DFT code, with steps from PET-MAD (94 atoms): 1,670 s on 8 vCPUs (Intel Xeon).", "tighter r²SCAN relaxations of the phases in our DFT code (94 atoms): 607 s on 8 vCPUs (Intel Xeon).", "r²SCAN single points in our DFT code, with a search for lower electronic states (94 atoms): 680 s on 8 vCPUs (Intel Xeon).", "the phases, bands and saddle relaxed again in PBEsol, in our DFT code, with steps from PET-MAD (94 atoms): 913 s on 8 vCPUs (Intel Xeon).", "tighter PBEsol relaxations of the phases in our DFT code (94 atoms): 355 s on 8 vCPUs (Intel Xeon).", "PBEsol single points in our DFT code, with a search for lower electronic states (94 atoms): 236 s on 8 vCPUs (Intel Xeon).", "the phases, bands and saddle relaxed again in LDA, in our DFT code, with steps from PET-MAD (94 atoms): 1,967 s on 8 vCPUs (Intel Xeon).", "tighter LDA relaxations of the phases in our DFT code (94 atoms): 331 s on 8 vCPUs (Intel Xeon).", "LDA single points in our DFT code, with a search for lower electronic states (94 atoms): 272 s on 8 vCPUs (Intel Xeon).", "HSE06 single points in our DFT code, with a search for lower electronic states (94 atoms): 3,171 s on 16 vCPUs (Intel Xeon)."]}